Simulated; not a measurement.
{"formula": "SrBiO2I", "space_group": "Cmcm", "property": "band gap", "method": {"name": "HSE06, without phonons or spin–orbit coupling, but for the values that name the coupling", "program": "dft", "known_error": "In our tests on 56 compounds of Tl, Pb or Bi, HSE06 without spin–orbit coupling missed the measured gap by 0.5 eV on average, and was usually too wide."}, "notes": ["HSE06's band edges were sought on its k-mesh, at points where the ground state's bands lie at or near their edges, and where its own levels pointed to a narrower gap. So a place that symmetry doesn't fix is usually taken from those bands, and is only rough.", "The change that spin–orbit coupling makes to the gap is from HSE06 made self-consistent with it.", "In our tests on 16 gaps under 4 eV, HSE06 with the coupling was 0.2 eV narrower than measured on average, and it can be 1 eV narrower in an ionic crystal.", "Coordinates of k are in the reciprocal axes of the conventional cell."], "values": {"band_gap_eV": 3.87, "gap_type": "indirect", "valence_top_at": "near k = (0.57, 0.06, 0)", "conduction_bottom_at": "zone-boundary point k = (0, 1, 0)", "least_direct_gap_eV": 4.27, "least_direct_gap_at": "near k = (0.07, 1, 0)", "band_gap_with_spin_orbit_eV": 3.69, "least_direct_gap_with_spin_orbit_eV": 3.84}, "structure": {"cell": {"a": 5.906, "b": 13.7, "c": 5.765}, "sites": [["Sr", "4c", 0, 0.093, 0.25], ["Bi", "4c", 0, 0.427, 0.25], ["O", "8e", 0.27, 0, 0], ["I", "4c", 0, 0.7558, 0.25]], "relaxed_in": "r²SCAN", "starting_structure": "a measured one from the Crystallography Open Database"}, "ground_state": {"method": "r²SCAN", "program": "dft", "energy_above_hull_meV_per_atom": 0, "band_gap_eV": 3.34, "band_gap_with_spin_orbit_eV": 3.14, "magnetic_order": "none"}, "run_times": {"this_property": ["HSE06 single point with band energies, 2 runs (10 atoms): 17 s (3×3×3 k-mesh, bands at 4 k-points) and 18 s (36 k-points, bands at 5 k-points) on 16 vCPUs (AMD EPYC).", "HSE06+SOC single point with band energies (10 atoms, 3×3×3 k-mesh, bands at 4 k-points): 1.8 min on 16 vCPUs (AMD EPYC).", "Together these used 38 vCPU-minutes."]}}